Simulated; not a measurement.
{"formula": "Ti2Ir5AlB2", "space_group": "P4/mbm", "property": "magnetic ground state among collinear orders", "method": {"name": "r²SCAN", "program": "dft", "known_error": "On metals with no moment on V to Ni or in an f shell in our tests, it told rightly whether a magnet has a net moment or is an antiferromagnet in 4 of 7, gave moments to 7 of 18 that have no magnetic order, and made weak magnets' moments several times too large. Its competing phases and elements may have used any of our builds. Put on one zero, their energies agreed within 0.13 meV per atom in nine of ten, but about one magnetic run in fifty ended in another state."}, "notes": ["The moments are spins alone, and a site's is that within a sphere whose radius is about 0.4 of its atom's shortest bond.", "A label such as Ir2 counts that element's sites, in the structure's order.", "The values with spin–orbit coupling rest on a further run, with no atom moved and the spins started along c. All the others leave it out."], "caution": "Some of these results are doubtful; see the notes after them.", "values": {"magnetic_order": "antiferromagnetic", "kind_of_order_is_decided_in_this_method": false, "net_moment_μB_per_formula_unit": 0.0, "site_moments_μB": {"Ti": [0.37, -0.37], "Ir2": [0.02, -0.02]}, "with_spin_orbit": {"sizes_of_spin_moments_μB": {"Ti": 0.35}}, "without_it_on_the_same_k_points": {"sizes_of_spin_moments_μB": {"Ti": 0.35}}, "list_of_orders": [{"order": "the ground state's order (spins opposed in all of the Ti–Ti pairs at 4.60 Å, half at 4.81 Å and all at 6.80 Å)", "energy_meV_per_magnetic_atom": -4.3}, {"order": "spins opposed in half of the Ti–Ti pairs at 4.60 Å, half at 4.81 Å and half at 6.80 Å", "energy_meV_per_magnetic_atom": -2.1}, {"order": "spins opposed in all of the Ti–Ti pairs at 4.60 Å, half at 4.81 Å and none at 6.80 Å", "energy_meV_per_magnetic_atom": -1.3}, {"order": "parallel spins", "energy_meV_per_magnetic_atom": 0}]}, "structure": {"cell": {"a": 9.176, "c": 3.039}, "sites": [["Ti", "4g", 0.1758, 0.6758, 0], ["Ir", "2c", 0, 0.5, 0.5], ["Ir", "8j", 0.0714, 0.2143, 0.5], ["Al", "2a", 0, 0, 0], ["B", "4g", 0.3759, 0.8759, 0]], "relaxed_in": "r²SCAN", "starting_structure": "a calculated one from the Alexandria database"}, "ground_state": {"method": "r²SCAN", "program": "dft", "energy_above_hull_meV_per_atom": 71}, "notes_on_the_results": {"notes": ["By their coarse meshes of k-points, the list's energies can be several meV off.", "The magnetic order is undecided, since the lowest states are too close to rank with confidence. One of them has a net moment of 0.6 μB per formula unit, and the values are for another. Spins are parallel out to 3.04 Å, and opposed in all of the Ti–Ti pairs at 4.56 Å and in half at 4.79 Å. The spins form alternating (100) layers, 1.4 to 3.2 Å apart. DFT often gives a metal weak moments that the real one lacks, so this one's may not be real.", "This is the lowest state found from 12 collinear starts. The list's distances and energies, per Ti, are from rougher runs with fewer k-points, on the structure relaxed from parallel spins. With the two compared states relaxed and with the full k-points, this state lies 7.2 meV per Ti below parallel spins. The list leaves out further states, from +0.9 up."]}}